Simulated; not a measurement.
{"formula": "LaB5O9", "space_group": "P2_1/c", "property": "band gap under pressure", "method": {"name": "r²SCAN, from cells of slightly less and more volume with the shape and atoms relaxed, at 0 K", "program": "dft", "known_error": "In our tests of r²SCAN on nine mostly stiff crystals without moments, the gap's dE/d ln V was on average 1.0 eV from the measured one and its dE/dP 7 meV per GPa, though a soft crystal's error per GPa can be many times that."}, "notes": ["The remaining notes are on the crystal's structure and ground state.", "The gap in r²SCAN is typically 20 to 30% too narrow, by our tests."], "structure": {"cell": {"a": 6.45, "b": 11.719, "c": 8.182, "beta": 105.12}, "sites": [["La", "4e", 0.2494, 0.1742, 0.3582], ["B", "4e", 0.1457, 0.0351, 0.7447], ["B", "4e", 0.1886, 0.6299, 0.9083], ["B", "4e", 0.2262, 0.7482, 0.1695], ["B", "4e", 0.2889, 0.0539, 0.0446], ["B", "4e", 0.4821, 0.5983, 0.7738], ["O", "4e", 0.0674, 0.5254, 0.8386], ["O", "4e", 0.1115, 0.7222, 0.7823], ["O", "4e", 0.1379, 0.6601, 0.0659], ["O", "4e", 0.2194, 0.5137, 0.4025], ["O", "4e", 0.2402, 0.1663, 0.0466], ["O", "4e", 0.2792, 0.0999, 0.6758], ["O", "4e", 0.4011, 0.0095, 0.1973], ["O", "4e", 0.4127, 0.699, 0.6629], ["O", "4e", 0.4161, 0.6127, 0.9302]], "relaxed_in": "r²SCAN", "starting_structure": "a measured one from the Crystallography Open Database"}, "values": {"gap_slope_with_pressure_meV_per_GPa": 72.0, "gap_slope_with_log_volume_eV": -6.77, "least_direct_gap_slope_with_log_volume_eV": -7.01, "hydrostatic_bulk_modulus_GPa": 94.1}, "ground_state": {"method": "r²SCAN", "program": "dft", "energy_above_hull_meV_per_atom": 0, "band_gap_eV": 5.42, "magnetic_order": "none"}, "notes_on_the_results": {"notes": ["With 2% less and more volume (steps of 0.02 in ln V), and the shape and atoms relaxed, the pressure changes by +1.97 and −1.79 GPa, which is a bulk modulus of 94.1 GPa. Each 1% of volume changes a by 0.22%, b by 0.38% and c by 0.41%, and the angles too.", "The r²SCAN gap changes by +132 meV when squeezed and by −139 meV when stretched, so dE/d ln V is −6.77 eV and dE/dP is 72.0 meV per GPa.", "The least direct gap changes by +137 meV when squeezed and by −143 meV when stretched, so its dE/d ln V is −7.01 eV and its dE/dP is 74.5 meV per GPa."]}, "run_times": {"this_property": ["r²SCAN relaxation in a fixed cell, 7 runs (60 atoms, 72 k-points): from 49 s (3 steps) to 1.7 min (6 steps) on 16 vCPUs (AMD EPYC), summing to 8.6 min.", "r²SCAN single point with band energies, 3 runs (60 atoms, 20 k-points, bands at 30 k-points): 25 to 29 s each on 16 vCPUs (AMD EPYC), summing to 82 s.", "Together these used 2.6 vCPU-hours."]}}